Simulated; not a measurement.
{"title": "Selective deposition: binding and first reactions of PH₂(tBu) [(tert-butyl)phosphine] on amorphous HfO₂ with 6.7 OH per nm²", "notation": "A star marks what is bound to the surface. tBu is tert-butyl.", "series": [{"series": "Selective deposition: PH₂(tBu) [(tert-butyl)phosphine] on each surface", "what_changes": "the surface"}, {"series": "Selective deposition: each precursor on amorphous HfO₂ with 6.7 OH per nm²", "what_changes": "the precursor"}], "method": {"slab": "The slab was cut from a glass that the learned potential PET-MAD-S 1.6 quenched from the melt, and that r²SCAN+rVV10 relaxed to zero stress. Its lower part is held, and carries three split water molecules. That potential placed the water, and annealed the slab, and r²SCAN+rVV10 then chose among several forms. For this record DFT relaxed all but the 49 held atoms of the slab's 105 (Hf₂₈H₁₄O₆₃), in a periodic cell of 11.05 by 10.82 Å at 92° (1.19 nm²) that is 32.5 Å high.", "dft": "Plane-wave PAW DFT, with a cutoff of 540 eV (around which the plane waves fade out), the Γ point alone, Gaussian smearing of 0.01 eV and a dipole correction. Each gas is one molecule in a box, at the same cutoff. Structures were converged on r²SCAN+rVV10's own forces, to 0.03 eV/Å unless a doubt says otherwise, by our optimiser, in which a learned potential only chooses the next point. Each energy is then a single point with a search for lower electronic states, magnetic ones included. The values in HSE06-D3(BJ), optB88-vdW, rev-vdW-DF2 and ωB97M-V are such single points on r²SCAN+rVV10's structures, and not those methods' own minima or saddles.", "search_for_poses": "Poses of the whole molecule were proposed by the learned potential PET-MAD-S 1.6.0 and another learned potential, from 240 starts and by brief heating. DFT relaxed 6 of the lowest. The bound state is the lowest that stayed whole, of those and of the reactions' own starts, and a lower one may exist.", "search_for_reactions": "The sorts of reaction were chosen by rule, from the molecule's groups and the face's sites. Each was searched with the potential PET-MAD (PET-MAD-S 1.6, learned from r²SCAN without spin), with D3(BJ) added, from many docked starts at a few sites of each kind and from the lowest poses, by climbing from half-made bonds and by driving them. A second search with a learned potential proposed further paths. DFT followed the likeliest paths of the likeliest sorts, going by their tops and by how firmly their products are held. A product is its own path's, where one was joined, and a lower one may lie at another site. A saddle has a negative curvature in DFT, and was followed down on both sides. No barrier was searched for between the gas, the bound state and a path's own start. A lower path, or another reaction altogether, may exist.", "warnings": "The optimiser's points go through the program's interface for dynamics, which can warn of a trajectory's energy whenever the search jumps to an unrelated structure. A real change of electronic state at a given structure shows against its single point, and is then listed as a doubt.", "states": "All of these are r²SCAN+rVV10's, unless a key names another method. An atom's number is its place in the cell, and a bonded neighbour is any atom within about 1.3 times the sum of the covalent radii, which at a saddle can be a mere contact. Energies count from the surface before the step, with any arriving gas far away. An imaginary wavenumber is from DFT's curvature along a direction that the optimiser's model gave, so its size is a lower limit. A slab's gap and edges are those of the whole thin slab at its k-points, surface states and underside included, so they aren't the material's own. Where a molecule has no bound empty level, its LUMO is a state of its box. The dipole is the whole cell's, and is positive where its positive end is on top. Lists of vibrations hold the other atoms still, and so can give a smaller imaginary one. Positions are those of the molecule and the atoms that hold it, with the vacuum along +z."}, "known_errors": ["This method's transition states missed our check against measurements: r²SCAN+rVV10 put 18 of 19, mostly of small molecules on silicon and metals, lower against the gas than experiments do, and was off by 0.38 eV on average (76% of their mean size, or 3.7 decades in a rate at 250 °C), and rev-vdW-DF2 by 0.30 eV (59%). A second check judged r²SCAN+rVV10's mean errors by pass marks that we fixed beforehand. Its measurements are mostly of small molecules, and its desorptions mostly of weakly bound ones, near 200 K. The 55 free-energy barriers to desorption from metals were 22% off, mostly too high, which passes, but is no better than guessing one value for all (rev-vdW-DF2 was 30% off, mostly too low, and misses). Without Au and Ag r²SCAN+rVV10's error is 32%, which would miss. The 31 on bare oxides and graphite were 18% off, which passes (rev-vdW-DF2 was 29% off, and misses). The 20 prefactors of desorption were 1.5 decades off, mostly too high, which only just passes, but is no better than guessing one value for all. The 16 free-energy barriers to a first reaction on metals were 26% off, mostly too low, which misses (rev-vdW-DF2 was 26% off, mostly too low, and misses). The 14 free-energy barriers to a layer's decomposition on metals were 51% off, mostly too high, which misses, and is no better than guessing one value for all (rev-vdW-DF2 was 50% off, and misses). The worst was four times too high, in a perfect layer that left its fragments no free site, and 3 more layers gave no value. The 10 chances that a precursor reacts at a collision were 4.2 decades off, too high in 8, which misses, and is no better than guessing one value for all (rev-vdW-DF2 was 4.0 decades off, too high in 8, and misses). About half of those references are our estimates from the dose that saturates a face, whereas the calculation is for its best site. The 12 chances that H₂ or CH₄ reacts at a collision with a metal were 1.6 decades off, too high in 12, which passes (rev-vdW-DF2 was 1.0 decades off, too high in 10, and passes). The 43 full layers' densities were 27% off, which misses. On metals the outcome was right for 42 of 43 molecules that react on heating, and 18 of 27 that leave whole, which misses. Another 5 of its slowest cases hadn't ended. No rate was checked for a precursor of Mo, Ru or Hf, on a native oxide, or for any precursor on a layer.", "In r²SCAN+rVV10, 39 bound states moved by 0.02 eV on average (1% of the binding), and by 0.2 eV at most. The tops of 34 fastest reactions moved by 0.11 eV (11% of the barrier): four were lower by 0.1 to 0.5 eV, and three were higher, the worst by 0.8 and 1.2 eV. Once a slower reaction's top fell by 0.5 eV, which made it the fastest. Both searches share their potentials and their rules for sites, so they can miss the same path.", "Outside the rates, energies are electronic ones, extrapolated to no smearing, with no zero-point, thermal or entropy terms and no spin–orbit coupling. They hold for this slab and coverage, and the slab's size wasn't varied for this case.", "The face is one ideal slab, without steps, defects or impurities other than any that its description names, and it carries one such molecule in each cell.", "These are calculated steps on ideal slabs, and no forecast of whether or where a film grows, even where the methods agree. A rule that we built on such steps called 22 of 50 published cases of selective deposition rightly (44%), where always saying “no selectivity” gets 25."], "doubts": ["This is one patch of 1.2 nm² of one glass, whose sites differ from each other and from other patches'."], "binding": {"value": {"quantity": "adsorption energy, which is negative where it binds. With its sign turned it's the barrier to desorption, if none lies in the way of adsorption", "eV": {"r²SCAN+rVV10": -1.01, "HSE06-D3(BJ)": -1.22, "optB88-vdW": -1.08, "rev-vdW-DF2": -0.88, "ωB97M-V": -1.07}, "agreement": "The slab's 5 methods with dispersion agree on the sign, and span 0.34 eV, or 34% of r²SCAN+rVV10's value."}, "relaxed_poses_above_the_lowest_in_r²SCAN+rVV10_eV": "0.00, 0.00, 0.03, 0.15, 0.21, 0.31. These are the relaxations' own energies, before any search for a lower magnetic state.", "held_by": "1 bond between its P and the face's Hf", "shortest_distances_Å": {"its P to the face's Hf": 2.91}, "states": {"the surface alone": {"bonded_neighbours_Å": {"Hf73": "O59 1.95, O63 2.05, O76 2.08, O77 2.09, O66 2.20, O67 2.23", "O76": "Hf73 2.08, Hf69 2.10, Hf60 2.14"}, "bader_charges_e": {"Hf73": 2.67, "O76": -1.35}, "gap_eV": {"r²SCAN+rVV10": 4.29, "HSE06-D3(BJ)": 5.31}, "band_edges_from_the_vacuum_eV": {"r²SCAN+rVV10": {"highest_filled": -5.69, "lowest_empty": -1.4}, "HSE06-D3(BJ)": {"highest_filled": -6.39, "lowest_empty": -1.07}}, "dipole_e_Å": 0.45}, "the free molecule": {"bonded_neighbours_Å": {"P106": "H108 1.42, H107 1.42, C110 1.88"}, "bader_charges_e": {"P106": 1.44}, "homo_lumo_gap_eV": {"r²SCAN+rVV10": 5.8, "HSE06-D3(BJ)": 6.07}}, "the bound molecule": {"bonded_neighbours_Å": {"Hf73": "O59 2.00, O63 2.06, O76 2.08, O77 2.12, O66 2.21, O67 2.27, P106 2.91", "O76": "Hf73 2.08, Hf69 2.09, Hf60 2.13", "P106": "H108 1.42, H107 1.42, C110 1.87, Hf73 2.91"}, "bader_charges_e": {"Hf73": 2.66, "O76": -1.35, "P106": 1.47, "sum over the atoms from the gas": 0.07}, "gap_eV": {"r²SCAN+rVV10": 4.29, "HSE06-D3(BJ)": 5.1}, "dipole_e_Å": 0.69}}, "vibrations": {"method": "r²SCAN+rVV10, harmonic, with imaginary wavenumbers written as negative", "moving_atoms": "C4H11P", "zero_point_energy_less_the_reactants_eV": 0.04, "wavenumbers_per_cm": [3104, 3092, 3086, 3078, 3071, 3063, 3006, 3000, 2991, 2403, 2383, 1506, 1495, 1494, 1476, 1470, 1468, 1420, 1391, 1386, 1229, 1223, 1208, 1079, 1047, 1042, 964, 950, 944, 834, 802, 796, 593, 394, 390, 361, 343, 305, 294, 284, 243, 235, 124, 99, 78, 50, 42, 19]}, "positions_Å": "O59 6.98 -0.36 13.53; Hf60 10.79 1.06 13.97; O63 8.85 1.71 14.20; O66 6.56 1.88 15.11; O67 8.25 -2.06 14.86; Hf69 10.45 -2.24 14.74; Hf73 7.94 0.16 15.21; O76 9.96 -0.31 15.37; O77 6.44 -0.20 16.66; P106 8.90 1.73 17.47; H107 9.75 2.83 17.19; H108 7.93 2.46 18.20; C109 9.95 1.83 20.06; C110 9.84 0.91 18.85; C111 9.07 -0.37 19.21; C112 11.24 0.55 18.34; H113 10.52 1.33 20.85; H114 10.47 2.76 19.81; H115 8.97 2.09 20.47; H116 9.58 -0.88 20.04; H117 9.01 -1.06 18.37; H118 8.05 -0.15 19.54; H119 11.20 -0.09 17.45; H120 11.82 1.44 18.09; H121 11.77 0.00 19.13"}, "reactions": [{"sort": "exchange of its H with the face's O–H", "equation": "O–H* + PH₂(tBu) → O–PH(tBu)* + H₂", "reacting_bonds": {"where_the_path's_search_began": "at an OH bonded to one Hf, with that group's own hydrogen", "bonds_to_form": ["H101–H108", "P106–O100"], "bonds_to_break": ["O100–H101", "P106–H108"]}, "outcome": "Two saddles were found on the path. The product has a lower form, which a learned potential found and DFT relaxed, and the way to it wasn't calculated.", "doubts": ["Some of these results are doubtful; see the notes after them."], "values": [{"quantity": "barrier, from the bound molecule to the highest saddle", "eV": {"r²SCAN+rVV10": 2.14, "HSE06-D3(BJ)": 2.18, "optB88-vdW": 2.17, "rev-vdW-DF2": 2.09, "ωB97M-V": 2.37}, "agreement": "The slab's 5 methods with dispersion span 0.28 eV, or 13% of r²SCAN+rVV10's value."}, {"quantity": "energy of the highest saddle, from the reactants apart", "eV": {"r²SCAN+rVV10": 1.13, "HSE06-D3(BJ)": 0.95, "optB88-vdW": 1.09, "rev-vdW-DF2": 1.21, "ωB97M-V": 1.3}, "agreement": "The slab's 5 methods with dispersion agree on the sign, and span 0.35 eV, or 31% of r²SCAN+rVV10's value."}, {"quantity": "energy of the path's last minimum, from the reactants apart. It lies near or above the products apart, and no barrier between the two is known", "eV": {"r²SCAN+rVV10": 0.64, "HSE06-D3(BJ)": 0.56, "optB88-vdW": 0.52, "rev-vdW-DF2": 0.71, "ωB97M-V": 0.76}, "agreement": "The slab's 5 methods with dispersion agree on the sign, and span 0.24 eV, or 38% of r²SCAN+rVV10's value."}, {"quantity": "reaction energy with the by-product in the gas, from the reactants apart", "eV": {"r²SCAN+rVV10": 0.35, "HSE06-D3(BJ)": 0.24, "optB88-vdW": 0.22, "rev-vdW-DF2": 0.38, "ωB97M-V": 0.5}, "agreement": "The slab's 5 methods with dispersion agree on the sign, and span 0.28 eV, or 80% of r²SCAN+rVV10's value."}, {"quantity": "the same, with the product in its settled form", "eV": {"r²SCAN+rVV10": -0.5, "HSE06-D3(BJ)": -0.56, "optB88-vdW": -0.64, "rev-vdW-DF2": -0.44, "ωB97M-V": -0.5}, "agreement": "The slab's 5 methods with dispersion agree on the sign, and span 0.20 eV, or 40% of r²SCAN+rVV10's value."}], "notes": ["Where two minima follow each other on the path, the saddle between them wasn't located. They can differ in conformation or in bonding."], "states": [{"state": "the path's start", "is": "a minimum", "energy_eV": -0.72, "lengths_Å": {"H101–H108": 2.79, "P106–O100": 3.06, "O100–H101": 0.96, "P106–H108": 1.41}, "bonded_neighbours_Å": {"O100": "H101 0.96, Hf71 2.05", "H101": "O100 0.96", "P106": "H108 1.41, H107 1.42, C110 1.88, Hf71 2.91", "H108": "P106 1.41"}, "bader_charges_e": {"O100": -1.25, "H101": 0.57, "P106": 1.47, "H108": -0.5, "sum over the atoms from the gas": 0.06}, "gap_eV": {"r²SCAN+rVV10": 4.27, "HSE06-D3(BJ)": 5.13}, "dipole_e_Å": 0.72, "other_bonds_since_the_reactants": "Hf71–P106 formed"}, {"state": "saddle 1", "is": "a saddle", "energy_eV": 1.13, "lengths_Å": {"H101–H108": 2.16, "P106–O100": 1.78, "O100–H101": 0.97, "P106–H108": 1.49}, "angles_deg": {"O100–H101–H108": 79, "P106–H108–H101": 77, "H101–O100–P106": 113, "H108–P106–O100": 84}, "imaginary_wavenumber_per_cm": 109, "bonded_neighbours_Å": {"O100": "H101 0.97, P106 1.78", "H101": "O100 0.97", "P106": "H107 1.44, H108 1.49, O100 1.78, C110 1.92, Hf71 2.71", "H108": "P106 1.49"}, "bader_charges_e": {"O100": -1.33, "H101": 0.58, "P106": 1.62, "H108": -0.53}, "gap_eV": {"r²SCAN+rVV10": 3.96, "HSE06-D3(BJ)": 4.84}, "dipole_e_Å": 0.36, "other_bonds_since_the_reactants": "Hf24–O51, Hf71–P106 and Hf74–O97 formed, and O51–Hf55 and Hf71–O100 parted"}, {"state": "intermediate 1", "is": "a minimum", "energy_eV": 0.92, "lengths_Å": {"H101–H108": 2.01, "P106–O100": 1.66, "O100–H101": 0.98, "P106–H108": 1.88}, "other_bonds_since_the_reactants": "Hf24–O51, Hf55–H108, Hf71–P106 and Hf74–O97 formed, and O51–Hf55 and Hf71–O100 parted"}, {"state": "intermediate 2", "is": "a minimum", "energy_eV": 0.7, "lengths_Å": {"H101–H108": 1.27, "P106–O100": 1.61, "O100–H101": 1.04, "P106–H108": 3.01}, "other_bonds_since_the_reactants": "Hf24–O51, Hf55–H108, Hf71–P106 and Hf74–O97 formed, and O51–Hf55 and Hf71–O100 parted"}, {"state": "saddle 2", "is": "a saddle", "energy_eV": 0.8, "lengths_Å": {"H101–H108": 0.91, "P106–O100": 1.57, "O100–H101": 1.34, "P106–H108": 2.99}, "angles_deg": {"O100–H101–H108": 170, "P106–H108–H101": 34, "H101–O100–P106": 104, "H108–P106–O100": 47}, "imaginary_wavenumber_per_cm": 399, "bonded_neighbours_Å": {"O100": "P106 1.57", "H101": "H108 0.91", "P106": "H107 1.43, O100 1.57, C110 1.87, Hf71 2.75", "H108": "H101 0.91, Hf55 2.03"}, "bader_charges_e": {"O100": -1.44, "H101": 0.39, "P106": 1.84, "H108": -0.43}, "gap_eV": {"r²SCAN+rVV10": 4.04, "HSE06-D3(BJ)": 4.97}, "dipole_e_Å": 0.41, "other_bonds_since_the_reactants": "Hf24–O51, Hf55–H108, Hf71–P106 and Hf74–O97 formed, and O51–Hf55 and Hf71–O100 parted"}, {"state": "the path's end", "is": "a minimum", "energy_eV": 0.64, "lengths_Å": {"H101–H108": 0.76, "P106–O100": 1.54, "O100–H101": 2.1, "P106–H108": 3.23}, "bonded_neighbours_Å": {"O100": "P106 1.54", "H101": "H108 0.76", "P106": "H107 1.44, O100 1.54, C110 1.88, Hf71 2.73", "H108": "H101 0.76, Hf55 2.31"}, "bader_charges_e": {"O100": -1.5, "H101": 0.07, "P106": 1.83, "H108": -0.07}, "gap_eV": {"r²SCAN+rVV10": 3.7, "HSE06-D3(BJ)": 4.64}, "dipole_e_Å": 0.39, "other_bonds_since_the_reactants": "Hf24–O51, Hf55–H108, Hf71–P106 and Hf74–O97 formed, and O51–Hf55 and Hf71–O100 parted"}, {"state": "the surface after the step", "is": "a minimum", "lengths_Å": {"P106–O100": 1.55}, "bonded_neighbours_Å": {"O100": "P106 1.55", "P106": "H107 1.44, O100 1.55, C110 1.86, Hf71 2.72"}, "bader_charges_e": {"O100": -1.51, "P106": 1.87}, "gap_eV": {"r²SCAN+rVV10": 3.72, "HSE06-D3(BJ)": 4.63}, "band_edges_from_the_vacuum_eV": {"r²SCAN+rVV10": {"highest_filled": -5.35, "lowest_empty": -1.63}, "HSE06-D3(BJ)": {"highest_filled": -5.93, "lowest_empty": -1.3}}, "dipole_e_Å": 0.33, "other_bonds_since_the_reactants": "Hf24–O51, Hf71–P106 and Hf74–O97 formed, and O51–Hf55 and Hf71–O100 parted"}, {"state": "the leaving gas", "is": "a molecule of H₂", "lengths_Å": {"H101–H108": 0.74}, "bonded_neighbours_Å": {"H101": "H108 0.74", "H108": "H101 0.74"}, "bader_charges_e": {"H101": 0.0, "H108": 0.0}, "homo_lumo_gap_eV": {"r²SCAN+rVV10": 10.91, "HSE06-D3(BJ)": 11.49}}, {"state": "the settled product", "bonded_neighbours_Å": {"O100": "P106 1.57, Hf55 2.11", "P106": "H107 1.43, O100 1.57, C110 1.85, Hf71 2.81"}, "bader_charges_e": {"O100": -1.5, "P106": 1.85}, "gap_eV": {"r²SCAN+rVV10": 4.34, "HSE06-D3(BJ)": 5.32}, "dipole_e_Å": 0.56}], "vibrations_at_its_top": {"method": "r²SCAN+rVV10, harmonic, with imaginary wavenumbers written as negative", "moving_atoms": "C4H13O2P", "zero_point_energy_less_the_reactants_eV": 0.04, "wavenumbers_per_cm": [3821, 3659, 3088, 3073, 3058, 3055, 3050, 3042, 2996, 2983, 2974, 2173, 1831, 1503, 1494, 1491, 1475, 1471, 1466, 1405, 1378, 1374, 1296, 1261, 1216, 1200, 1186, 1060, 1020, 1002, 955, 947, 946, 843, 797, 765, 691, 637, 571, 529, 515, 431, 401, 377, 372, 355, 344, 294, 276, 269, 239, 210, 185, 166, 153, 94, 66, 60, 51, -76]}, "positions_Å": {"saddle 1": "Hf71 7.53 6.66 15.32; O100 5.54 8.58 17.49; H101 4.72 8.13 17.23; P106 6.88 7.45 17.83; H107 7.52 8.68 18.23; H108 5.78 6.52 18.20; C109 7.37 6.80 20.51; C110 7.95 6.52 19.13; C111 7.90 5.03 18.84; C112 9.38 7.04 19.04; H113 7.94 6.29 21.29; H114 7.38 7.87 20.74; H115 6.33 6.46 20.58; H116 8.45 4.47 19.59; H117 8.34 4.79 17.86; H118 6.87 4.66 18.86; H119 9.83 6.81 18.08; H120 9.41 8.13 19.18; H121 9.99 6.59 19.83", "the surface after the step": "Hf71 7.53 6.65 15.29; O100 5.54 8.39 17.73; P106 7.00 7.88 17.66; H107 7.83 9.05 17.71; C109 6.97 7.82 20.42; C110 7.62 7.12 19.23; C111 7.29 5.62 19.25; C112 9.14 7.31 19.24; H113 7.33 7.38 21.36; H114 7.21 8.89 20.44; H115 5.88 7.72 20.40; H116 7.70 5.16 20.15; H117 7.75 5.12 18.39; H118 6.22 5.44 19.23; H119 9.60 6.91 18.33; H120 9.41 8.36 19.33; H121 9.57 6.77 20.09"}, "notes_on_the_results": {"doubts": ["By saddle 1, Hf24–O51 and Hf74–O97 formed too. The energies include that."]}}, {"sort": "loss of a proton from its P–H to the face's O", "equation": "PH₂(tBu) → C₄H₁₀P* + H*, by P–H scission, with the H going to the face's O", "reacting_bonds": {"where_the_path's_search_began": "with the molecule's H brought to an OH bonded to one Hf, and its P to a Hf atom bonded to six O", "bonds_to_form": ["H108–O100", "P106–Hf73"], "bonds_to_break": ["P106–H108"]}, "outcome": "One saddle was found on the path. The product has a lower form, which a learned potential found and DFT relaxed, and the way to it wasn't calculated. The reaction energy is that form's.", "doubts": ["Some of these results are doubtful; see the notes after them."], "values": [{"quantity": "barrier, from the bound molecule to the highest saddle", "eV": {"r²SCAN+rVV10": 1.05, "HSE06-D3(BJ)": 1.09, "optB88-vdW": 1.18, "rev-vdW-DF2": 1.08, "ωB97M-V": 1.29}, "agreement": "The slab's 5 methods with dispersion span 0.24 eV, or 23% of r²SCAN+rVV10's value."}, {"quantity": "energy of the highest saddle, from the reactants apart", "eV": {"r²SCAN+rVV10": 0.04, "HSE06-D3(BJ)": -0.13, "optB88-vdW": 0.1, "rev-vdW-DF2": 0.2, "ωB97M-V": 0.22}, "agreement": "The slab's 5 methods with dispersion disagree on the sign, and span 0.35 eV, about a value near zero."}, {"quantity": "reaction energy with all the products on the surface, from the reactants apart", "eV": {"r²SCAN+rVV10": -0.2, "HSE06-D3(BJ)": -0.44, "optB88-vdW": -0.17, "rev-vdW-DF2": -0.03, "ωB97M-V": -0.21}, "agreement": "The slab's 5 methods with dispersion agree on the sign, and span 0.41 eV, or 205% of r²SCAN+rVV10's value."}], "states": [{"state": "the saddle", "is": "a saddle", "energy_eV": 0.04, "lengths_Å": {"H108–O100": 1.18, "P106–Hf73": 2.79, "P106–H108": 1.84}, "angles_deg": {"P106–H108–O100": 169, "H108–P106–Hf73": 91}, "imaginary_wavenumber_per_cm": 565, "bonded_neighbours_Å": {"Hf73": "O59 2.02, O63 2.08, O76 2.09, O77 2.16, O66 2.25, O67 2.32, P106 2.79", "O100": "H101 0.98, H108 1.18, Hf71 2.11", "P106": "H107 1.41, H108 1.84, C110 1.89, Hf73 2.79", "H108": "O100 1.18, P106 1.84"}, "bader_charges_e": {"Hf73": 2.65, "O100": -1.27, "P106": 0.51, "H108": 0.44, "sum over the atoms from the gas": -0.01}, "gap_eV": {"r²SCAN+rVV10": 3.35, "HSE06-D3(BJ)": 3.96}, "dipole_e_Å": 0.54, "other_bonds_since_the_reactants": "Hf24–O51 formed, and O51–Hf55 parted"}, {"state": "the settled product", "bonded_neighbours_Å": {"Hf73": "O59 2.03, O76 2.06, O63 2.07, O77 2.19, O67 2.27, O66 2.28, P106 2.72", "O100": "H108 0.98, H101 1.02, Hf71 2.18", "P106": "H107 1.42, C110 1.88, Hf73 2.72, Hf74 3.00", "H108": "O100 0.98"}, "bader_charges_e": {"Hf73": 2.61, "O100": -1.3, "P106": 0.39, "H108": 0.65}, "gap_eV": {"r²SCAN+rVV10": 3.49, "HSE06-D3(BJ)": 4.28}, "dipole_e_Å": 0.44}], "notes_on_the_results": {"doubts": ["By the saddle, Hf24–O51 formed too. The energies include that."]}}, {"sort": "scission of its P–H bond", "equation": "PH₂(tBu) → PH(tBu)* + H*", "outcome": "DFT joined no sound path from the reactants to the product. Nor did it find a saddle near the proposed top.", "doubts": ["Some of these results are doubtful; see the notes after them."], "values": [{"quantity": "barrier, from the bound molecule to the constrained top", "eV": {"r²SCAN+rVV10": 1.95, "HSE06-D3(BJ)": 2.02, "optB88-vdW": 2.06, "rev-vdW-DF2": 1.92, "ωB97M-V": 2.23}, "agreement": "The slab's 5 methods with dispersion span 0.31 eV, or 16% of r²SCAN+rVV10's value."}, {"quantity": "energy of the constrained top, from the reactants apart", "eV": {"r²SCAN+rVV10": 0.94, "HSE06-D3(BJ)": 0.8, "optB88-vdW": 0.97, "rev-vdW-DF2": 1.04, "ωB97M-V": 1.16}, "agreement": "The slab's 5 methods with dispersion agree on the sign, and span 0.36 eV, or 38% of r²SCAN+rVV10's value."}, {"quantity": "reaction energy with all the products on the surface, from the reactants apart", "eV": {"r²SCAN+rVV10": 0.69, "HSE06-D3(BJ)": 0.54, "optB88-vdW": 0.74, "rev-vdW-DF2": 0.84, "ωB97M-V": 0.81}, "agreement": "The slab's 5 methods with dispersion agree on the sign, and span 0.30 eV, or 43% of r²SCAN+rVV10's value."}], "states": [{"state": "the constrained top", "lengths_Å": {"P106–O77": 1.74, "H108–Hf73": 2.06, "P106–H108": 1.61, "O77–Hf73": 2.1}, "bonded_neighbours_Å": {"Hf73": "O59 2.00, O76 2.07, O63 2.08, O77 2.10, O66 2.22, O67 2.27, H108 2.06", "O77": "P106 1.74, Hf73 2.10, Hf74 2.35", "P106": "H107 1.45, H108 1.61, O77 1.74, C110 1.91, Hf74 2.79", "H108": "P106 1.61, Hf73 2.06"}, "bader_charges_e": {"Hf73": 2.65, "O77": -1.43, "P106": 1.5, "H108": -0.51}, "gap_eV": {"r²SCAN+rVV10": 3.93, "HSE06-D3(BJ)": 4.73}, "dipole_e_Å": 0.48}, {"state": "the surface after the step", "is": "a minimum", "energy_eV": 0.69, "lengths_Å": {"P106–O77": 1.61, "H108–Hf73": 1.92, "P106–H108": 2.69, "O77–Hf73": 2.13}, "bonded_neighbours_Å": {"Hf73": "H108 1.92, O76 2.04, O59 2.08, O63 2.09, O77 2.13, O66 2.29, O67 2.36", "O77": "P106 1.61, Hf73 2.13", "P106": "H107 1.43, O77 1.61, C110 1.88, Hf74 2.86", "H108": "Hf73 1.92"}, "bader_charges_e": {"Hf73": 2.63, "O77": -1.49, "P106": 1.73, "H108": -0.59, "sum over the atoms from the gas": 0.2}, "gap_eV": {"r²SCAN+rVV10": 3.71, "HSE06-D3(BJ)": 4.32}, "band_edges_from_the_vacuum_eV": {"r²SCAN+rVV10": {"highest_filled": -4.78, "lowest_empty": -1.06}, "HSE06-D3(BJ)": {"highest_filled": -5.25, "lowest_empty": -0.94}}, "dipole_e_Å": 0.74, "other_bonds_since_the_reactants": "Hf24–O51, Hf74–P106 and O100–H105 formed, and O51–Hf55, Hf74–O77 and O77–H105 parted"}], "notes_on_the_results": {"doubts": ["Its top is no saddle, but a structure on the way that stands in for one, so it's rough.", "By the surface after the step, Hf24–O51 formed, and O51–Hf55 and O77–H105 parted too. The energies include that."]}}], "other_sorts_that_were_searched": [{"sort": "exchange of its tBu with the face's O–H", "equation": "O–H* + PH₂(tBu) → O–PH₂* + isobutane", "outcome": "The potential ranked it behind those above, so DFT didn't follow it."}, {"sort": "scission of its P–tBu bond", "equation": "PH₂(tBu) → PH₂* + tBu*", "outcome": "The potential ranked it behind those above, so DFT didn't follow it."}], "rates": {"about": "Rates are by transition-state theory, from each named method's energies on r²SCAN+rVV10's structures, with a value for each temperature. The spread is the range of the methods' logarithms. rev-vdW-DF2 and optB88-vdW are close kin, so their agreement shows little. Gases are ideal, with their translation, rigid rotation, symmetry number and spin. Calculated vibrations are r²SCAN+rVV10's harmonic ones, of the whole molecule and of the surface's light atoms that it engages. A small imaginary one counts as real, and any under 50 cm⁻¹ is raised to that. Estimated vibrations come from a rule of ours, which turns a gas's rigid motions into soft vibrations and is fitted to calculated ones, so their prefactors are only typical ones. On 919 calculated states, most of them outside that fit, it misses the free energy's thermal part by 12% on average (about 13-fold in a rate at 280 °C), and by far more with bulky ligands, so it's shifted to match a like calculated state where there is one. Every site is taken to cover 0.2 nm², to match the calculated one, to ignore its neighbours and to trap each molecule that strikes it while it's empty. Desorption follows from that by detailed balance. “At once” marks a constant over kT/h, about 10¹³ s⁻¹, where this theory fails and no spread is given. A reaction's rate is how fast an unreacted site is converted for good, if that were its only reaction. A product can fall back until its by-product leaves, or until a further step uses it up, which is assumed to take a second. Only the time that a site spends unreacted is counted, so a rate can exceed that step's. The rate includes the wait for a molecule, so it can't exceed the collisions, and methods that all reach that limit may still differ on the barrier. Tunnelling, other conformers and a weakly bound molecule's free gliding are left out, so the spread isn't the whole error. These are single steps on an ideal face, and not rates of growth.", "celsius": [150, 250, 350, 450], "gas_pressure_Pa": 10, "log10_collisions_with_a_site_per_second": [4.4, 4.4, 4.3, 4.3], "the_whole_molecule": {"vibrations": "calculated", "entropy_of_adsorption_J_per_mol_K_at_250_C_and_1_bar": -168, "desorption": {"log10_prefactor_per_second_at_250_C": 17.0, "arrhenius_activation_energy_eV_at_250_C": {"r²SCAN+rVV10": 0.89, "rev-vdW-DF2": 0.76, "optB88-vdW": 0.97, "HSE06-D3(BJ)": 1.11, "ωB97M-V": 0.95}, "log10_rate_constant_per_second": {"r²SCAN+rVV10": [6.3, 8.4, 9.7, 10.7], "rev-vdW-DF2": [7.9, 9.6, 10.8, 11.6], "optB88-vdW": [5.4, 7.7, 9.1, 10.2], "HSE06-D3(BJ)": [3.8, 6.3, 8.0, 9.2], "ωB97M-V": [5.6, 7.8, 9.2, 10.3], "spread": [4.1, 3.3, 2.8, 2.4]}}, "log10_share_of_sites_taken_if_it_did_not_react": {"r²SCAN+rVV10": [-1.9, -4.0, -5.4, -6.4], "rev-vdW-DF2": [-3.5, -5.3, -6.5, -7.3], "optB88-vdW": [-1.0, -3.3, -4.8, -5.9], "HSE06-D3(BJ)": [-0.1, -1.9, -3.7, -4.9], "ωB97M-V": [-1.2, -3.4, -4.9, -5.9], "spread": [3.4, 3.4, 2.8, 2.4]}}, "reactions": [{"equation": "O–H* + PH₂(tBu) → O–PH(tBu)* + H₂", "vibrations": "calculated and estimated", "over_its_transition_state_from_the_bound_molecule": {"log10_prefactor_per_second_at_250_C": 11.6, "arrhenius_activation_energy_eV_at_250_C": {"r²SCAN+rVV10": 2.12, "rev-vdW-DF2": 2.07, "optB88-vdW": 2.15, "HSE06-D3(BJ)": 2.16, "ωB97M-V": 2.35}, "log10_rate_constant_per_second": {"r²SCAN+rVV10": [-13.6, -8.8, -5.5, -3.1], "rev-vdW-DF2": [-13.0, -8.3, -5.1, -2.8], "optB88-vdW": [-14.0, -9.1, -5.8, -3.4], "HSE06-D3(BJ)": [-14.1, -9.2, -5.8, -3.4], "ωB97M-V": [-16.4, -11.0, -7.4, -4.8], "spread": [3.4, 2.7, 2.3, 2.0]}}, "log10_reverse_rate_constant_per_second": {"r²SCAN+rVV10": [6.7, 8.0, 8.8, 9.4], "rev-vdW-DF2": [6.6, 7.8, 8.7, 9.3], "optB88-vdW": [5.8, 7.2, 8.2, 8.9], "HSE06-D3(BJ)": [7.8, 8.8, 9.5, 10.0], "ωB97M-V": [6.2, 7.5, 8.4, 9.1], "spread": [2.0, 1.6, 1.3, 1.1]}, "log10_chance_that_a_colliding_molecule_reacts_before_it_leaves": {"r²SCAN+rVV10": [-19.9, -17.1, -15.2, -13.8], "rev-vdW-DF2": [-20.9, -18.0, -15.9, -14.4], "optB88-vdW": [-19.5, -16.8, -14.9, -13.6], "HSE06-D3(BJ)": [-17.9, -15.5, -13.8, -12.6], "ωB97M-V": [-22.0, -18.8, -16.6, -15.0], "spread": [4.1, 3.3, 2.8, 2.4]}, "log10_rate_per_site_per_second_if_it_were_the_only_reaction": {"r²SCAN+rVV10": [-15.5, -12.8, -10.9, -9.5], "rev-vdW-DF2": [-16.5, -13.6, -11.6, -10.1], "optB88-vdW": [-15.1, -12.4, -10.6, -9.3], "HSE06-D3(BJ)": [-14.2, -11.1, -9.5, -8.3], "ωB97M-V": [-17.6, -14.4, -12.3, -10.7], "spread": [3.4, 3.3, 2.8, 2.4]}}, {"equation": "PH₂(tBu) → C₄H₁₀P* + H*, by P–H scission, with the H going to the face's O", "note": "By r²SCAN+rVV10 at 150 °C its product mostly falls back, so its rate rests on the assumed further step, and would be higher if that is quicker.", "vibrations": "calculated", "over_its_transition_state_from_the_bound_molecule": {"log10_prefactor_per_second_at_250_C": 12.2, "arrhenius_activation_energy_eV_at_250_C": {"r²SCAN+rVV10": 0.97, "rev-vdW-DF2": 1.0, "optB88-vdW": 1.1, "HSE06-D3(BJ)": 1.01, "ωB97M-V": 1.21}, "log10_rate_constant_per_second": {"r²SCAN+rVV10": [0.7, 2.9, 4.4, 5.5], "rev-vdW-DF2": [0.3, 2.6, 4.1, 5.3], "optB88-vdW": [-0.9, 1.6, 3.3, 4.6], "HSE06-D3(BJ)": [0.2, 2.5, 4.1, 5.2], "ωB97M-V": [-2.2, 0.6, 2.4, 3.8], "spread": [2.9, 2.3, 2.0, 1.7]}}, "log10_reverse_rate_constant_per_second": {"r²SCAN+rVV10": [11.7, 12.0, 12.2, 12.3], "rev-vdW-DF2": [11.8, 12.1, 12.3, 12.4], "optB88-vdW": [11.5, 11.8, 12.0, 12.2], "HSE06-D3(BJ)": [11.0, 11.4, 11.7, 11.9], "ωB97M-V": [9.5, 10.2, 10.7, 11.0], "spread": [2.3, 1.9, 1.6, 1.4]}, "log10_rate_of_first_reaching_its_product_per_site_per_second": {"r²SCAN+rVV10": [-1.2, -1.1, -1.0, -0.9], "rev-vdW-DF2": [-3.1, -2.7, -2.3, -2.0], "optB88-vdW": [-1.9, -1.6, -1.4, -1.3], "HSE06-D3(BJ)": [0.1, 0.6, 0.4, 0.3], "ωB97M-V": [-3.4, -2.8, -2.4, -2.1], "spread": [3.5, 3.4, 2.8, 2.4]}, "log10_rate_per_site_per_second_if_it_were_the_only_reaction": {"rev-vdW-DF2": [-15.0, -14.7, -14.6, -14.4], "optB88-vdW": [-13.4, -13.4, -13.5, -13.5], "HSE06-D3(BJ)": [-10.8, -10.8, -11.3, -11.6], "ωB97M-V": [-12.8, -13.0]}}, {"equation": "PH₂(tBu) → PH(tBu)* + H*", "note": "A constrained structure stands in for its transition state, so its rate is rough. By r²SCAN+rVV10 at 150 °C its product mostly falls back, so its rate rests on the assumed further step, and would be higher if that is quicker.", "vibrations": "calculated and estimated", "over_its_transition_state_from_the_bound_molecule": {"log10_prefactor_per_second_at_250_C": 12.2, "log10_rate_constant_per_second": {"r²SCAN+rVV10": [-10.1, -5.8, -2.9, -0.8], "rev-vdW-DF2": [-9.7, -5.5, -2.6, -0.6], "optB88-vdW": [-11.3, -6.8, -3.7, -1.5], "HSE06-D3(BJ)": [-10.9, -6.4, -3.4, -1.3], "ωB97M-V": [-13.4, -8.5, -5.1, -2.7], "spread": [3.7, 3.0, 2.5, 2.1]}}, "log10_rate_per_site_per_second_if_it_were_the_only_reaction": {"r²SCAN+rVV10": [-23.0, -21.3, -20.1, -19.2], "rev-vdW-DF2": [-24.8, -22.7, -21.3, -20.2], "optB88-vdW": [-23.7, -21.7, -20.5, -19.5], "HSE06-D3(BJ)": [-22.0, -19.8, -18.8, -18.1], "ωB97M-V": [-24.5, -22.4, -21.0, -20.0], "spread": [2.8, 2.9, 2.5, 2.1]}}]}, "run_times": ["placing of the adsorbate's starts, by geometry alone: 5 s on 4 vCPUs (AMD EPYC).", "relaxations with a learned potential, and not DFT, 2 runs (121 atoms): 2 to 43 s each on one shared H100.", "anneals by molecular dynamics, and relaxations with a learned potential, and not DFT, 4 runs (119 to 121 atoms): 36 to 70 s each on one shared H100.", "search for poses with the learned potential PET-MAD-S 1.6.0 and D3 (121 atoms): 1,229 s on 16 vCPUs (Intel Xeon).", "r²SCAN+rVV10 relaxation, with the learned potential PET-MAD choosing the steps, 15 runs (105 to 121 atoms): 46 to 298 s each on 16 vCPUs (AMD EPYC, Intel Xeon).", "r²SCAN+rVV10 single point, with a search for lower electronic states, 20 runs (105 to 121 atoms): 84 to 449 s each on 16 vCPUs (AMD EPYC, Intel Xeon).", "r²SCAN+rVV10 relaxation of a molecule in the DFT code, with the learned potential PET-MAD choosing the steps, 2 runs (2 to 16 atoms): 37 to 54 s each on 8 vCPUs (Intel Xeon).", "r²SCAN+rVV10 single point of a molecule in the DFT code, with a search for lower electronic states, 2 runs (2 to 16 atoms): 63 to 106 s each on 8 vCPUs (Intel Xeon).", "search for the step's paths with the learned potential PET-MAD and D3(BJ), 5 runs (121 atoms): 4,138 to 12,190 s each on 16 vCPUs (AMD EPYC, Intel Xeon).", "first guesses at the step's saddles with the learned potential PET-MAD and D3(BJ), 5 runs (121 atoms): 349 to 618 s each on 16 vCPUs (AMD EPYC, Intel Xeon).", "searches for saddles and their ends with a learned potential, and not DFT, 15 runs (121 atoms): 27 to 642 s each on one shared H100.", "turning groups about their bonds, with no energies, 5 runs: 3 to 4 s each on 4 vCPUs (AMD EPYC).", "checks of the proposed structures with the learned potential PET-MAD and D3(BJ), 5 runs (121 atoms): 220 to 415 s each on 8 vCPUs (AMD EPYC).", "r²SCAN+rVV10 search for saddles and their ends in the DFT code, with the learned potential PET-MAD choosing the steps, 3 runs (121 atoms): 807 to 19,576 s each on 32 vCPUs (AMD EPYC, Intel Xeon).", "rev-vdW-DF2 single point, with a search for lower electronic states, 6 runs (105 to 121 atoms): 45 to 238 s each on 16 vCPUs (AMD EPYC, Intel Xeon).", "optB88-vdW single point, with a search for lower electronic states, 6 runs (105 to 121 atoms): 53 to 251 s each on 16 vCPUs (AMD EPYC, Intel Xeon).", "HSE06-D3(BJ) single point, with a search for lower electronic states, 5 runs (119 to 121 atoms): 543 to 1,756 s each on 16 vCPUs (AMD EPYC, Intel Xeon).", "ωB97M-V single point, with a search for lower electronic states, 5 runs (119 to 121 atoms): 1,657 to 3,350 s each on 16 vCPUs (AMD EPYC, Intel Xeon).", "rev-vdW-DF2 single point of a molecule in the DFT code, with a search for lower electronic states, 2 runs (2 to 16 atoms): 23 to 36 s each on 8 vCPUs (AMD EPYC, Intel Xeon).", "optB88-vdW single point of a molecule in the DFT code, with a search for lower electronic states, 2 runs (2 to 16 atoms): 24 to 39 s each on 8 vCPUs (AMD EPYC, Intel Xeon).", "HSE06-D3(BJ) single point of a molecule in the DFT code, with a search for lower electronic states, 2 runs (2 to 16 atoms): 31 to 32 s each on 8 vCPUs (AMD EPYC, Intel Xeon).", "ωB97M-V single point of a molecule in the DFT code, with a search for lower electronic states, 2 runs (2 to 16 atoms): 93 to 114 s each on 8 vCPUs (AMD EPYC, Intel Xeon).", "HSE06-D3(BJ) single point, with a search for lower electronic states (105 atoms): 22 s on one H200.", "ωB97M-V single point, with a search for lower electronic states (105 atoms): 43 s on one H200.", "rev-vdW-DF2 single points on 3 structures in the DFT code, with a search for lower electronic states (121 atoms): 253 s on 16 vCPUs (Intel Xeon).", "optB88-vdW single points on 3 structures in the DFT code, with a search for lower electronic states (121 atoms): 493 s on 16 vCPUs (Intel Xeon).", "HSE06-D3(BJ) single points on 3 structures in the DFT code, with a search for lower electronic states (121 atoms): 1,408 s on 16 vCPUs (AMD EPYC).", "ωB97M-V single points on 3 structures in the DFT code, with a search for lower electronic states (121 atoms): 5,291 s on 16 vCPUs (AMD EPYC).", "rev-vdW-DF2 single points on 5 structures in the DFT code, with a search for lower electronic states (121 atoms): 1,404 s on 16 vCPUs (Intel Xeon).", "optB88-vdW single points on 5 structures in the DFT code, with a search for lower electronic states (121 atoms): 619 s on 16 vCPUs (Intel Xeon).", "HSE06-D3(BJ) single points on 5 structures in the DFT code, with a search for lower electronic states (121 atoms): 7,571 s on 16 vCPUs (Intel Xeon).", "ωB97M-V single points on 5 structures in the DFT code, with a search for lower electronic states (121 atoms): 8,501 s on 16 vCPUs (AMD EPYC).", "search for the lowest product with the learned potential PET-MAD and D3(BJ) (121 atoms): 590 s on 16 vCPUs (Intel Xeon).", "r²SCAN+rVV10 search near a path's top in the DFT code, with the learned potential PET-MAD choosing the steps (121 atoms): 237 s on 16 vCPUs (AMD EPYC).", "r²SCAN+rVV10 force constants by finite differences in the DFT code, 11 runs (105 to 121 atoms): 181 to 2,812 s each on 16 vCPUs (AMD EPYC, Intel Xeon).", "r²SCAN+rVV10 force constants by finite differences in the DFT code (16 atoms): 403 s on 8 vCPUs (AMD EPYC)."]}